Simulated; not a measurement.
{"formula": "Ag2GeSiTe4", "space_group": "Fmm2", "property": "Seebeck coefficient against doping and temperature", "of": {"carriers": "holes"}, "method": {"name": "Boltzmann equation at a constant relaxation time, on HSE06's bands with spin–orbit coupling, as our own script fitted them to its levels and r²SCAN's", "program": "The DFT code and BoltzTraP2 26.3.1", "known_error": "In our tests on five undoped semimetals at 300 K, it had the wrong sign in two, and missed the measured coefficients by 8 to 79 μV/K, while it gave another, Fe₂VAl, a false gap of about 1 eV. In later tests with the DFT code on ScAs and WSi₂, whose bands overlap by over 1 eV, it had the right signs, and missed their small coefficients by up to 7 μV/K. In our tests on 16 doped crystals with gaps under 1 eV in r²SCAN, it missed 66 measured coefficients by 20 μV/K in the median, and nine in ten by under 70."}, "notes": ["BoltzTraP2 interpolated the bands from 399 k-points that symmetry leaves distinct, and misses further points near the edges by about 1 meV.", "The undoped values hang on the gap, and the coefficient above all on the assumption that electrons and holes have the same relaxation time. At 300 K they hold only for a perfect crystal, since a real one's defects can outnumber so few carriers.", "Each mass is that of one parabolic band with as many holes and the same conductivity or Seebeck coefficient. Those are of the holes alone, and count the undoped crystal's own among them.", "The values without an axis are for grains of all orientations side by side.", "While one sign of carrier conducts, the coefficient depends on how the relaxation time changes with energy, and not on its length. The second set of values has scattering in proportion to the density of states, which in doped crystals missed measurements by more, nearly always falling short, and sometimes had the wrong sign.", "Doping only moves the Fermi level in the static crystal's bands, which is crude at 10²¹ per cm³. Phonon drag and polarons are left out, and whether the crystal can be so doped or so heated isn't calculated.", "The remaining notes are on the crystal's structure and ground state.", "The ground state's two gaps alone don't show whether spin–orbit coupling has inverted the bands.", "r²SCAN+rVV10 puts Cu's and Ag's filled d levels too high, so such a compound's gap is typically 0.6 to 1.1 eV too narrow, and can close."], "structure": {"cell": {"a": 8.201, "b": 9.843, "c": 11.857}, "sites": [["Ag", "8b", 0.25, 0.25, 0], ["Ge", "4a", 0, 0, 0.2319], ["Si", "4a", 0, 0, 0.7604], ["Te", "8c", 0, 0.2222, 0.6589], ["Te", "8d", 0.2497, 0, 0.8922]], "relaxed_in": "r²SCAN+rVV10", "starting_structure": "a calculated one from the Alexandria database"}, "values": {"net_doping_per_cm3": [1e+18, 1e+19, 1e+20, 1e+21], "seebeck_coefficient_microvolt_per_K": {"300 K": [403, 214, 87, 46], "600 K": [383, 333, 177, 86], "900 K": [4, 328, 246, 116]}, "seebeck_coefficient_with_scattering_by_density_of_states_microvolt_per_K": {"300 K": [342, 156, 28, 3], "600 K": [128, 236, 75, 11], "900 K": [-203, 81, 122, 27]}, "seebeck_coefficient_by_axis_microvolt_per_K": {"a": {"300 K": [405, 216, 86, 41], "600 K": [401, 329, 168, 75], "900 K": [32, 327, 232, 102]}, "b": {"300 K": [398, 211, 116, 70], "600 K": [301, 398, 263, 129], "900 K": [-80, 365, 337, 163]}, "c": {"300 K": [399, 211, 81, 25], "600 K": [374, 318, 156, 51], "900 K": [1, 300, 212, 75]}}, "conductivity_over_relaxation_time_1e18_per_ohm_m_s": {"300 K": [0.074, 0.72, 6.3, 46], "600 K": [0.08, 0.64, 5.9, 44], "900 K": [0.39, 0.65, 5.2, 40]}, "conductivity_over_relaxation_time_by_axis_1e18_per_ohm_m_s": {"a": {"300 K": [0.15, 1.5, 13, 80], "600 K": [0.16, 1.3, 12, 75], "900 K": [0.71, 1.3, 10, 68]}, "b": {"300 K": [0.019, 0.18, 1.6, 36], "600 K": [0.028, 0.2, 2.2, 36], "900 K": [0.23, 0.31, 2.7, 36]}, "c": {"300 K": [0.053, 0.51, 4.2, 22], "600 K": [0.054, 0.43, 3.7, 19], "900 K": [0.24, 0.39, 3.0, 17]}}, "undoped_seebeck_coefficient_microvolt_per_K": {"300 K": -147, "600 K": -81, "900 K": -66}, "undoped_seebeck_coefficient_with_scattering_by_density_of_states_microvolt_per_K": {"300 K": -481, "600 K": -291, "900 K": -224}, "undoped_seebeck_coefficient_by_axis_microvolt_per_K": {"a": {"300 K": -45, "600 K": -33, "900 K": -38}, "b": {"300 K": -512, "600 K": -254, "900 K": -150}, "c": {"300 K": -134, "600 K": -74, "900 K": -63}}, "undoped_conductivity_over_relaxation_time_1e18_per_ohm_m_s": {"300 K": 0.00034, "600 K": 0.054, "900 K": 0.4}, "undoped_conductivity_over_relaxation_time_by_axis_1e18_per_ohm_m_s": {"a": {"300 K": 0.00061, "600 K": 0.098, "900 K": 0.72}, "b": {"300 K": 0.00018, "600 K": 0.029, "900 K": 0.24}, "c": {"300 K": 0.00024, "600 K": 0.036, "900 K": 0.24}}, "undoped_carriers_of_each_sign_per_cm3": {"300 K": 1800000000000000.0, "600 K": 3.1e+17, "900 K": 2.6e+18}, "fermi_level_below_the_valence_band_top_eV": {"300 K": [-0.06, 0.01, 0.13, 0.36], "600 K": [-0.17, -0.05, 0.1, 0.34], "900 K": [-0.24, -0.15, 0.04, 0.31]}, "conductivity_mass_in_electron_masses": {"300 K": [0.38, 0.39, 0.45, 0.61], "600 K": [0.43, 0.44, 0.48, 0.65], "900 K": [0.51, 0.51, 0.54, 0.7]}, "seebeck_mass_in_electron_masses": {"300 K": [0.49, 0.5, 0.66, 1.5], "600 K": [0.66, 0.67, 0.84, 1.5], "900 K": [0.9, 0.91, 1.0, 1.4]}, "highest_power_factor_over_relaxation_time_1e10_W_per_m_K2_s": {"300 K": 9.8, "600 K": 33, "900 K": 55}, "doping_at_that_power_factor_per_cm3": {"300 K": 6e+20, "600 K": 8e+20, "900 K": 8e+20}, "seebeck_coefficient_at_that_power_factor_microvolt_per_K": {"300 K": 56, "600 K": 93, "900 K": 126}, "with_a_coefficient_of_at_least_100_microvolt_per_K": {"highest_power_factor_over_relaxation_time_1e10_W_per_m_K2_s": {"300 K": 4.4, "600 K": 32}, "doping_at_that_power_factor_per_cm3": {"300 K": 7e+19, "600 K": 7e+20}, "seebeck_coefficient_at_that_power_factor_microvolt_per_K": {"300 K": 101, "600 K": 100}}, "gap_of_these_bands_eV": 0.41}, "ground_state": {"method": "r²SCAN+rVV10", "program": "dft", "energy_above_hull_meV_per_atom": 72, "magnetic_order": "none"}, "notes_on_the_results": {"notes": ["The bands are r²SCAN's, corrected by a fit to HSE06's own levels at 37 k-points. Near the edges the fit misses a point that is left out of it by about 4 meV, on average.", "The bands have a gap of 0.41 eV, against a gap of 0.11 eV in r²SCAN with spin–orbit coupling. HSE06 was made self-consistent on a thin k-mesh, which can widen a narrow gap by about 0.05 eV.", "Within 0.3 eV of their top, the valence bands have maxima at Γ (one valley), at the zone-boundary point k = (1, 0, 0) (one valley, 0.17 eV lower), at a point near k = (0.04, 0.51, 0.99) (2 valleys, in one spin–orbit branch, 0.22 eV lower) and at a point near k = (0, 0.5, 1) (2 valleys, in one spin–orbit branch, 0.24 eV lower). Here k is in the reciprocal axes of the conventional cell. Valleys with a barrier of under 15 meV between them count as one. Where the coupling parts the spins, a valley that is named for a point may lie beside it.", "The undoped crystal's own electrons and holes change the coefficient by 10 μV/K or more up to 10¹⁸ per cm³ at 600 K and up to 10¹⁹ at 900 K, and the second set's often at heavier doping and lower temperature too. Those values hang on the gap, and on giving electrons and holes the same relaxation time.", "The highest power factor is sought among the dopings of 10¹⁷ to 10²¹ per cm³ that give the coefficient the carriers' own sign, and leave the Fermi level within 0.5 eV of the gap. At 300 and 600 K its coefficient is under 100 μV/K in size, so the carriers' own conduction of heat would leave a poor thermoelectric."]}, "run_times": {"this_property": ["r²SCAN single point, 2 runs (8 atoms): 9 s (36 k-points) and 26 s (192 k-points) on 4 vCPUs (AMD EPYC).", "r²SCAN single point with band energies (8 atoms, 96 k-points, bands at 115 k-points): 17 s on 16 vCPUs (AMD EPYC).", "r²SCAN single point with band energies (8 atoms, 96 k-points, bands at 42 k-points): 26 s on 4 vCPUs (AMD EPYC).", "r²SCAN+SOC single point with band energies, 8 runs (8 atoms, 72 k-points): from 8 s (bands at 12 k-points) to 70 s (bands at 89 k-points) on 16 vCPUs, summing to 4.8 min.", "Gaussian-process model of a hybrid's correction to the bands, 3 runs: 1 to 2 s each on 4 vCPUs (AMD EPYC), summing to 4 s.", "HSE06+SOC single point with band energies, 2 runs (8 atoms, 16 k-points, light settings): 3.1 min (bands at 12 k-points) and 3.2 min (bands at 18 k-points) on 16 vCPUs (Intel Xeon).", "BoltzTraP2, band interpolation and Boltzmann transport (8 atoms, 10 bands, 399 irreducible k-points): 11 s on 4 vCPUs (AMD EPYC).", "BoltzTraP2, band interpolation and search for valleys (8 atoms, 10 bands, 399 irreducible k-points): 9 s on 4 vCPUs (AMD EPYC).", "Together these used 3.1 vCPU-hours."]}}